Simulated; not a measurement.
{"formula": "MnPtGa", "space_group": "P-62m", "property": "electric field gradients and quadrupole couplings", "method": {"name": "r²SCAN", "program": "dft", "known_error": "These runs use the DFT code's usual PAW data, as the ground state did."}, "notes": ["The gradients are for atoms at rest. Vzz is the tensor's principal value of largest size. A coupling is the size of eQVzz/h, for the isotope's tabulated quadrupole moment Q (Stone, IAEA, INDC(NDS)-0833, 2021). A site's number counts its element's sites in the structure's order.", "Spin–orbit coupling is left out, which can move the gradients at and beside Pt. In our tests it moved some heavy elements' by next to nothing, and Bi's in Bi₂Se₃ by over half.", "The gradients are those of the magnetic state, whose order, uneven filling of the orbitals or slight distortion can give a site a gradient or an asymmetry that the structure's symmetry forbids. Where it makes a site's atoms differ, the largest is given. An NQR line leaves out the hyperfine field of that order, which would split it.", "The remaining notes are on the crystal's structure and ground state.", "r²SCAN can give a metal moments that are too large, or that the real one lacks, and can choose the wrong order.", "r²SCAN's large moments on Mn made several metals' volumes over 5% too large in our tests."], "caution": "Some of these results are doubtful; see the notes after them.", "structure": {"cell": {"a": 7.267, "c": 2.976}, "sites": [["Mn", "3f", 0.3774, 0, 0], ["Pt", "1a", 0, 0, 0], ["Pt", "2d", "1/3", "2/3", 0.5], ["Ga", "3g", 0.7063, 0, 0.5]], "relaxed_in": "r²SCAN", "starting_structure": "a calculated one from the Alexandria database"}, "values": {"sites": {"Mn": {"Vzz_1e21_V_per_m2": -2.01, "asymmetry": 0.22, "isotope": "55Mn", "quadrupole_coupling_size_MHz": 16.0, "highest_NQR_line_MHz": 4.76}, "Pt1": {"Vzz_1e21_V_per_m2": 19.3, "asymmetry": 0.0, "Vzz_axis": "along c"}, "Pt2": {"Vzz_1e21_V_per_m2": 16.4, "asymmetry": 0.0, "Vzz_axis": "along c"}, "Ga": {"Vzz_1e21_V_per_m2": 7.06, "asymmetry": 0.13, "isotope": "69Ga", "quadrupole_coupling_size_MHz": 29.2, "highest_NQR_line_MHz": 14.6}}}, "ground_state": {"method": "r²SCAN", "program": "dft", "energy_above_hull_meV_per_atom": 27, "magnetic_order": "ferromagnetic"}, "notes_on_the_results": {"notes": ["By Löwdin's projections in the DFT code, Pt1's d orbitals hold 9.01 electrons, and dxy + dx²−y² − (dxz + dyz)/2 − dz² is +0.03, with z along the axis of Vzz; Pt2's d orbitals hold 9.05 electrons, and dxy + dx²−y² − (dxz + dyz)/2 − dz² is −0.03, with z along the axis of Vzz. These counts move charge from anions to cations, so they compare only between sites with like neighbours, and to about 0.03 electron. A positive imbalance makes Vzz more positive, but uneven p orbitals, which aren't counted, often outweigh it.", "The gradient at Pt1 and Pt2 is what is left of large parts that cancel.", "At Mn and Ga, a coarser mesh of k-points may change the gradient by up to a quarter, or by 0.04 × 10²¹ V/m² where it is small.", "We haven't compared a gradient at Pt1 and Pt2 with measurement, so the known error doesn't cover it.", "The remaining notes are on the crystal's structure and ground state.", "The crystal lies 27 meV per atom above another structure of this formula, a measured one (COD 1523336) in space group P6_3/mmc."]}, "run_times": {"this_property": ["r²SCAN single point with electric field gradients (9 atoms, 3,888 k-points, spin-polarised): 3.0 min on 16 vCPUs (Intel Xeon).", "r²SCAN single point with electric field gradients on a coarser k-mesh as a check (9 atoms, 1,701 k-points, spin-polarised): 2.4 min on 4 vCPUs (Intel Xeon).", "r²SCAN single point (9 atoms, 882 k-points, spin-polarised): 68 s on 4 vCPUs (AMD EPYC).", "Together these used 62 vCPU-minutes."]}}